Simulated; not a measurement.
{"formula": "AgCuIn2Te4", "space_group": "I-4", "property": "band gap", "method": {"name": "HSE06, without phonons or spin–orbit coupling, but for the values that name the coupling", "program": "dft", "known_error": "In our tests on 80 compounds of Cu or Ag, HSE06 missed the measured gap by 0.35 eV on average, and was usually too narrow."}, "notes": ["The change that spin–orbit coupling makes to the gap is from HSE06 made self-consistent with it.", "The remaining notes are on the crystal's structure and ground state.", "The ground state's two gaps alone don't show whether spin–orbit coupling has inverted the bands."], "structure": {"cell": {"a": 6.317, "c": 12.662}, "sites": [["Ag", "2a", 0, 0, 0], ["Cu", "2c", 0, 0.5, 0.25], ["In", "2b", 0, 0, 0.5], ["In", "2d", 0, 0.5, 0.75], ["Te", "8g", 0.2303, 0.2637, 0.1309]], "relaxed_in": "r²SCAN+rVV10", "starting_structure": "a calculated one from the Materials Project"}, "values": {"band_gap_eV": 0.97, "gap_type": "direct", "valence_top_at": "Γ", "conduction_bottom_at": "Γ", "least_direct_gap_eV": 0.97, "band_gap_with_spin_orbit_eV": 0.71, "least_direct_gap_with_spin_orbit_eV": 0.71}, "ground_state": {"method": "r²SCAN+rVV10", "program": "dft", "energy_above_hull_meV_per_atom": 3, "band_gap_eV": 0.46, "band_gap_with_spin_orbit_eV": 0.27, "magnetic_order": "none"}, "run_times": {"this_property": ["HSE06 single point with band energies (8 atoms, 75 k-points, bands at 1 k-point): 91 s on 16 vCPUs (Intel Xeon).", "HSE06 single point, 5 runs (8 atoms): from 21 s (32 k-points) to 60 s (75 k-points) on 16 vCPUs, summing to 3.3 min.", "HSE06+SOC single point (8 atoms, 4×4×4 k-mesh): 8.2 min on 16 vCPUs (AMD EPYC).", "HSE06+SOC single point with band energies (8 atoms, 4×4×4 k-mesh, bands at 3 k-points): 6.9 min on 32 vCPUs (AMD EPYC).", "Together these used 7.2 vCPU-hours."]}}